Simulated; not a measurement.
{"series": "Competing phases: rutile TiO₂ with 1 Be for Ti and 2 M for Ti in 8 formula units, in the lowest arrangement found, stress-free", "what_changes": "M", "about": "These values are gathered from the members' own records, and the series may have further members that aren't given here. A pair of members is compared in the methods that have both. The methods disagree on it if two put it in opposite orders, each by more than any stated margin, and it's otherwise too close to tell if one is within that margin. Signs are counted likewise. A percentage is null where the mean size is within the margin. Agreement between methods doesn't show that they're right.", "quantities": [{"quantity": "the anatase phase's energy over the rutile one's, in meV per formula unit", "methods_and_checks": ["DFT in VASP at 0 K, in small ordered cells, from structures that the learned potential PET-MAD proposed. Each functional has its own relaxations, but for HSE06, which is on the r²SCAN+rVV10 structures. Of the checks against measurements that bear on such cells, r²SCAN+rVV10 passed none and missed 1, as the members' records say. A doped cell is one arrangement in one shape of cell, either of which can decide the sign of a change. Every method here puts undoped anatase, brookite and α-PbO₂-type TiO₂ below rutile, though all three are measured to lie above it."], "members": [{"member": "Sb", "note": "As the cell repeats, its added Be and Sb atoms form an endless network of sites under 4.7 Å apart. The rutile cell is partly rebuilt, since its framework has 1 bond that the ideal phase lacks.", "r²SCAN+rVV10": 122.1, "PBEsol": 73.5, "LDA": 104.8, "HSE06": 48.3}, {"member": "Ta", "note": "As the cell repeats, its added Ta and Be atoms form an endless network of sites under 4.7 Å apart. The rutile cell is partly rebuilt, since its framework has 1 bond that the ideal phase lacks.", "r²SCAN+rVV10": 70.4, "PBEsol": 23.6, "LDA": 47.7, "HSE06": -4.2}], "agreement": {"margin": 1.5, "all methods": {"on_each_member's_sign": {"agree": 1, "disagree": 1}, "on_each_pair's_order": {"agree": 1, "disagree": 0}}, "PBEsol against r²SCAN+rVV10": {"on_each_member's_sign": {"agree": 2, "disagree": 0}, "on_each_pair's_order": {"agree": 1, "disagree": 0}, "mean_difference": -47.7, "mean_absolute_difference_as_percent_of_the_mean_size": 49.6, "mean_absolute_difference_in_changes_between_members_as_percent_of_their_mean_size": 3.5}, "LDA against r²SCAN+rVV10": {"on_each_member's_sign": {"agree": 2, "disagree": 0}, "on_each_pair's_order": {"agree": 1, "disagree": 0}, "mean_difference": -20.0, "mean_absolute_difference_as_percent_of_the_mean_size": 20.8, "mean_absolute_difference_in_changes_between_members_as_percent_of_their_mean_size": 10.4}, "HSE06 against r²SCAN+rVV10": {"on_each_member's_sign": {"agree": 1, "disagree": 1}, "on_each_pair's_order": {"agree": 1, "disagree": 0}, "mean_difference": -74.2, "mean_absolute_difference_as_percent_of_the_mean_size": 77.1, "mean_absolute_difference_in_changes_between_members_as_percent_of_their_mean_size": 1.5}}}, {"quantity": "the α-PbO₂-type phase's energy over the rutile one's, in meV per formula unit", "methods_and_checks": ["DFT in VASP at 0 K, in small ordered cells, from structures that the learned potential PET-MAD proposed. Each functional has its own relaxations, but for HSE06, which is on the r²SCAN+rVV10 structures. Of the checks against measurements that bear on such cells, r²SCAN+rVV10 passed none and missed 1, as the members' records say. A doped cell is one arrangement in one shape of cell, either of which can decide the sign of a change. Every method here puts undoped anatase, brookite and α-PbO₂-type TiO₂ below rutile, though all three are measured to lie above it."], "members": [{"member": "Sb", "note": "As the cell repeats, its added Be and Sb atoms form an endless network of sites under 4.7 Å apart. The rutile cell is partly rebuilt, since its framework has 1 bond that the ideal phase lacks. The α-PbO₂-type cell is partly rebuilt, since its framework has 1 bond that the ideal phase lacks.", "r²SCAN+rVV10": -0.2, "PBEsol": 6.7, "LDA": -5.3, "HSE06": 23.6}, {"member": "Ta", "note": "As the cell repeats, its added Ta and Be atoms form an endless network of sites under 4.7 Å apart. The rutile cell is partly rebuilt, since its framework has 1 bond that the ideal phase lacks. The α-PbO₂-type cell is partly rebuilt, since its framework has 1 bond that the ideal phase lacks.", "r²SCAN+rVV10": 1.3, "PBEsol": 7.6, "LDA": -2.5, "HSE06": 25.9}], "agreement": {"margin": 1.5, "all methods": {"on_each_member's_sign": {"agree": 0, "disagree": 2}, "on_each_pair's_order": {"agree": 0, "disagree": 0, "too_close_to_tell": 1}}, "PBEsol against r²SCAN+rVV10": {"on_each_member's_sign": {"agree": 0, "disagree": 0, "too_close_to_tell": 2}, "on_each_pair's_order": {"agree": 0, "disagree": 0, "too_close_to_tell": 1}, "mean_difference": 6.6, "mean_absolute_difference_as_percent_of_the_mean_size": null, "mean_absolute_difference_in_changes_between_members_as_percent_of_their_mean_size": null}, "LDA against r²SCAN+rVV10": {"on_each_member's_sign": {"agree": 0, "disagree": 0, "too_close_to_tell": 2}, "on_each_pair's_order": {"agree": 0, "disagree": 0, "too_close_to_tell": 1}, "mean_difference": -4.45, "mean_absolute_difference_as_percent_of_the_mean_size": null, "mean_absolute_difference_in_changes_between_members_as_percent_of_their_mean_size": null}, "HSE06 against r²SCAN+rVV10": {"on_each_member's_sign": {"agree": 0, "disagree": 0, "too_close_to_tell": 2}, "on_each_pair's_order": {"agree": 0, "disagree": 0, "too_close_to_tell": 1}, "mean_difference": 24.2, "mean_absolute_difference_as_percent_of_the_mean_size": null, "mean_absolute_difference_in_changes_between_members_as_percent_of_their_mean_size": null}}}]}